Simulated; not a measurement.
{"formula": "Cu2Au2Sb", "space_group": "P4/mbm", "property": "Mössbauer parameters", "of": {"nucleus": "121Sb"}, "method": {"name": "r²SCAN", "program": "dft", "known_error": "In our tests its isomer shifts missed 16 measured ones by 0.5 mm/s on average, and its quadrupole couplings missed 83 measured ones of various elements, three of them Sb's, by 10% in the median."}, "notes": ["The parameters are for atoms at rest. Velocities are for the γ ray of 37.13 keV. The coupling is eQVzz, for the ground level's tabulated quadrupole moment Q of −543 mb (Stone, IAEA, INDC(NDS)-0833, 2021).", "The isomer shift is against InSb, from the density at the nucleus by a straight line that is fitted to the measured shifts of 16 sites. In our tests that line put InSb itself at +0.47 mm/s, and not at zero. How well it ranks similar crystals hasn't been tested.", "Spin–orbit coupling is left out, which can move the gradients at and beside Au and Sb. In our tests it moved some heavy elements' by next to nothing, and Bi's in Bi₂Se₃ by over half."], "values": {"sites": {"Sb": {"isomer_shift_mm_per_s": -2.97, "quadrupole_coupling_mm_per_s": -4.85, "Vzz_1e21_V_per_m2": 11.1, "asymmetry": 0, "Vzz_axis": "along c"}}}, "structure": {"cell": {"a": 6.984, "c": 3.438}, "sites": [["Cu", "4g", 0.1358, 0.6358, 0], ["Au", "4h", 0.3454, 0.8454, 0.5], ["Sb", "2a", 0, 0, 0]], "relaxed_in": "r²SCAN", "starting_structure": "a calculated one from the Alexandria database"}, "ground_state": {"method": "r²SCAN", "program": "dft", "energy_above_hull_meV_per_atom": 134, "magnetic_order": "none"}, "notes_on_the_results": {"notes": ["By Löwdin's projections, Sb's valence shell holds 1.85 s and 3.56 p electrons, of which the p orbital along the axis of Vzz holds 1.08 electrons, and the two across it 1.24 each on average. These counts move charge from anions to cations, so they compare only between sites with like neighbours, and to about 0.03 electron. In our tests an imbalance of under 0.2 electron followed the gradient poorly. In a few test crystals an s electron was worth about −19 mm/s of shift, and a p electron +1."]}, "run_times": {"this_property": ["r²SCAN single point with electric field gradients (10 atoms, 2,352 k-points): 29 s on 16 vCPUs (Intel Xeon).", "r²SCAN single point with electric field gradients (10 atoms, 1,100 k-points): 67 s on 4 vCPUs (Intel Xeon).", "r²SCAN single point (10 atoms, 504 k-points): 58 s on 4 vCPUs (Intel Xeon).", "Together these used 16 vCPU-minutes."]}}